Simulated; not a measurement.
{"formula": "ZrPtAu", "space_group": "I4mm", "property": "plasma frequency and Fermi velocity", "method": {"name": "r²SCAN", "program": "The DFT code and BoltzTraP2 26.3.1", "known_error": "In our tests on 28 metals, its plasma frequencies missed the measured ones by 13% in the median and were mostly too high, most of all in the magnets Fe and FeSn, at 1.7 and 2.6 times the measured."}, "notes": ["BoltzTraP2 interpolated the bands from 338 irreducible k-points. The sums over the Fermi surface are at 300 K, without spin–orbit coupling. The plasma frequency is Drude's, unscreened. All electrons are taken to have one mean free path λ, which isn't calculated. Correlations that make electrons heavier are left out."], "caution": "The crystal's structure or ground state is in some doubt; see the notes after the results.", "structure": {"cell": {"a": 3.526, "c": 8.709}, "sites": [["Zr", "2a", 0, 0, 0], ["Pt", "2a", 0, 0, 0.3468], ["Au", "2a", 0, 0, 0.6727]], "relaxed_in": "r²SCAN", "starting_structure": "a calculated one from the Open Quantum Materials Database"}, "values": {"plasma_frequency_eV": 4.56, "rms_fermi_velocity_1e5_m_per_s": 6.44, "resistivity_times_mean_free_path_1e-16_ohm_m2": 15.7, "lowest_plasma_frequency_eV": 4.34, "highest_plasma_frequency_eV": 4.67, "resistivity_times_mean_free_path_along_best_axis_1e-16_ohm_m2": 15.5, "resistivity_times_mean_free_path_along_worst_axis_1e-16_ohm_m2": 16.3}, "ground_state": {"method": "r²SCAN", "program": "dft", "energy_above_hull_meV_per_atom": 16, "magnetic_order": "none"}, "notes_on_the_results": {"notes": ["The plasma frequency is 4.67 eV in the ab plane and 4.34 along c, with a root mean square of 4.56. On their own k-mesh, these sums have 0.35 states per eV and atom at the Fermi level.", "The resistivity times λ is 15.5 × 10⁻¹⁶ Ω m² in the ab plane and 16.3 along c, with a harmonic mean of 15.7.", "The remaining notes are on the crystal's structure and ground state.", "The crystal lies 16 meV per atom above another structure of this formula, one from Alexandria in space group Cmcm."]}, "run_times": {"this_property": ["r²SCAN single point with band energies, 3 runs (3 atoms, 864 k-points): from 15 s (bands at 153 k-points) to 22 s (bands at 338 k-points) on 4 vCPUs (Intel Xeon), summing to 55 s.", "BoltzTraP2, band interpolation and Boltzmann transport, 2 runs (3 atoms, 1 band): 7 s (153 irreducible k-points) and 7 s (338 irreducible k-points) on 4 vCPUs (AMD EPYC).", "Together these used 4.6 vCPU-minutes."]}}